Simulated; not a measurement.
{"title": "HBr splitting its H–Br bond, from starts over AlBr and O, on bare α-Al₂O₃(0001) (after 1 HBr)", "sort": "a cation's further halogenation", "process": "chemical etching, by neutral molecules or atoms in a vacuum, with no ions, light or solvent", "equation": "*AlBr + *O + HBr(g) → *AlBr–Br + *O–H", "notation": "A star marks an atom that is bound to the rest of the solid, a dot a dangling bond, and (g) one molecule or atom in the gas. A cation is written with every halogen that touches it, shared ones included, and without its other anions, so that isn't its valence.", "surface": "bare α-Al₂O₃(0001). The surface had already been through *Al + *O + HBr(g) → *Al–Br + *O–H. Each earlier step gave the lowest such product that a search found, whatever its barrier.", "molecules": ["HBr, hydrogen bromide"], "series": [{"series": "A molecule parts over two of the surface's atoms (the etchant: HBr; the proton's relay: none; the earlier steps: 1 × HBr on one cation; the atoms to which its halves are drawn: a cation and O)", "what_changes": "the surface and its site", "here": "bare α-Al₂O₃(0001); Al and O"}, {"series": "A molecule parts over two of the surface's atoms (the etchant: HBr; the proton's relay: none; the surface: bare α-Al₂O₃(0001); the atoms to which its halves are drawn: Al and O; the earlier steps' gas: HBr)", "what_changes": "the number of earlier steps on that atom", "here": "1"}, {"series": "A molecule parts over two of the surface's atoms (the etchant: HX; the proton's relay: none; the surface: bare α-Al₂O₃(0001); the earlier steps: 1 × HX on one Al; the atoms to which its halves are drawn: Al and O)", "what_changes": "the halogen X", "here": "Br"}], "method": {"slab": "The slab was cut from the bulk crystal, with 4 Al–O₃–Al layers, of which the lowest is held. Its back is bare and relaxed. For this record DFT relaxed all but the 35 held atoms of the slab's 142 (Al₅₆HO₈₄Br), in a periodic cell of 12.58 by 12.58 Å at 120° (1.37 nm²) that is 25 Å high. The cell's sides and the held atoms' places were set beforehand, with our DFT code, another plane-wave PAW code.", "dft": "Plane-wave PAW DFT in VASP 6.6.1, with a cutoff of 500 eV, the Γ point alone, Gaussian smearing of 0.01 eV and a dipole correction. Each gas is one molecule in a box, at the same cutoff. The PAW datasets are VASP's Al, Br_GW, H_GW and O_GW_new, whose projectors are applied in real space on slabs. Structures were converged on r²SCAN+rVV10's own forces, to 0.03 eV/Å unless a doubt says otherwise, by our optimiser, in which a learned potential only chooses the next point. Each energy is then a single point from a fresh start, with its total moment held at a whole number. Where a closed shell on a slab had orbitals that polarise easily, or a narrow gap, a start with opposed moments was tried too, and a triplet if that won, if the gap was narrow or, in r²SCAN+rVV10, if one atom had filled and empty levels close together. A molecule with a small gap was tried at other total moments. Other methods began from r²SCAN+rVV10's moments, and on a slab kept an open shell's total. The lowest state is given, and that search can miss a lower one. The values in HSE06-D3(BJ), rev-vdW-DF2 and RPBE are such single points on r²SCAN+rVV10's structures, and not those methods' own minima or saddles. RPBE has no dispersion term, so can put a state that dispersion binds, as it does a large adsorbed molecule, far too high. Short launches in RPBE start each run, seed its spins, and print the charges of r²SCAN+rVV10's orbitals, which they then hold still. Their energies and forces, of which VASP can warn, aren't used. HSE06's exact exchange is on VASP's coarser grid (PRECFOCK = Fast), which by an estimate puts about 1% of such cases off by 0.02 to 0.05 eV, or over 10% of a small value.", "search": "Paths were searched with the potential PET-MAD (PET-MAD-S 1.6, learned from r²SCAN without spin), with D3(BJ) added. From 6 choices of reacting atoms it relaxed 124 poses with the bonds half made, tried to climb from 22 of them to saddles, and drove the bonds from 26 other starts, and found 4 paths, repeats included. The choices were of these sorts: over two bonded atoms; over two atoms that aren't bonded. 3 of the lowest paths were then tried in DFT. The record gives one that runs downhill from the gas if there is one, and otherwise the lowest, preferring those without side reactions. Each saddle has a negative curvature in DFT, and was followed down on both sides. A lower path, or another reaction altogether, may exist. Any barrier between the gas and the path's start wasn't searched for in DFT. Beside those counts, a second search from 33 new starts, with another learned potential, offered DFT two further paths.", "zero_point_terms": "They are harmonic, from the vibrations of 10 atoms at and around the reacting bonds, with all the others held. DFT's are from central differences of 0.03 Å, which soften the turning of an X–H, so that a free H₂'s or HF's reads up to about 200i cm⁻¹. "}, "known_errors": ["This sort of step hasn't been checked against measurements. Where 17 saddles from the same search were set against experiments, mostly for small molecules on silicon and metals, r²SCAN+rVV10's energy from the gas was off by 0.38 eV on average (70% of their mean size), and too low in 16. These checks, and any counts of repeated searches, are from calculations in our DFT code, another code. The quickest 26 of 28 steps that were searched afresh in both codes had the same sort of outcome, though in one a search found only a part of the path. Their r²SCAN+rVV10 barriers and other energies differed by a mean 0.018 eV (under 2%), and by at most 0.05 eV but for two reaction energies (0.13 and 0.28 eV), whose searches probably found different products. The other 2 weren't compared.", "In a random 44 steps with a whole barrier, a harder search from another seed moved that by a mean 0.04 eV (3%), and lowered no highest saddle by over 0.05 eV, but in two it found only a barrier 0.3 or 0.5 eV (5 or 48%) higher. Of eight with a partial or stray path, it lowered one by 1.05 eV (75% of those barriers' mean). Of 11 with no barrier, it gave a saddle in one. ", "Energies are electronic ones, extrapolated to no smearing, with no zero-point, thermal or entropy terms and no spin–orbit coupling. They hold for this slab and coverage, and the slab's size wasn't varied for this case.", "A surface that earlier steps prepared may not be in its lowest form. "], "doubts": ["Some of these results are doubtful; see the notes after them."], "reacting_bonds": {"mechanism_searched": "The molecule's Br goes to Al. Its H is drawn towards O, but may end elsewhere.", "site_and_mechanism": "over two bonded atoms", "bonds_to_form": ["Al134–Br143"], "bonds_to_break": ["Br143–H144"], "pairs_that_the_search_drew_together": ["O132–H144"], "bonds_free_to_break_or_stay": ["Al134–O132"]}, "outcome": "No stable product was found. The atoms had to be dragged into the product's bonding, and fell out of it when they were let go. Any saddle among the states only leads to an intermediate on the way.", "values": [{"quantity": "barrier", "definition": "The step has no stable product, and so no barrier.", "eV": null}, {"quantity": "adsorption energy", "definition": "The energy of the adsorbed complex less that of the reactants apart. It's negative where the gas binds, before it reacts. Only places near the reacting sites were searched.", "eV": {"r²SCAN+rVV10": -1.0, "HSE06-D3(BJ)": -1.03, "rev-vdW-DF2": -0.94, "RPBE": -0.49}, "agreement": "The slab's 3 methods with dispersion agree on the sign, and span 0.09 eV, or 9% of r²SCAN+rVV10's value. RPBE, without dispersion, has the same sign as r²SCAN+rVV10.", "zero_point_term_to_add_eV": {"r²SCAN+rVV10": 0.03}}], "notes": ["No rate is given, since the barrier or the vibrations that were calculated don't support one."], "states": {"about": "All of these are r²SCAN+rVV10's, unless a key names another method. An atom's number is its place in the cell, and a bonded neighbour is any atom within about 1.3 times the sum of the covalent radii, which at a saddle can be a mere contact. Energies count from the surface before the step, with any arriving gas far away. An imaginary wavenumber is from DFT's curvature along a direction that the optimiser's model gave, so its size is roughly a lower limit. Stiff vibrations are the harmonic ones above 1300 cm⁻¹, of the atoms around the reacting bonds alone. A slab's gap and edges are those of the whole thin slab at its k-points, surface states and underside included, so they aren't the material's own. Where a molecule has no bound empty level, its LUMO is a state of its box. The dipole is the whole cell's, and is positive where its positive end is on top. Bader's charges are from VASP's smooth valence density, in basins that critic2 found, and in tests lay up to 0.23 e from those of our DFT code (about 6% of Si's, and 10% of H's). ", "in_order": [{"state": "the surface before the step", "is": "a minimum", "lengths_Å": {"Al134–O132": 1.72}, "stiff_vibrations_per_cm": [3657], "bonded_neighbours_Å": {"O132": "Al134 1.72, Al106 1.78, Al104 1.85", "Al134": "O132 1.72, O113 1.72, O121 1.87, Br141 2.28"}, "bader_charges_e": {"O132": -1.65, "Al134": 2.45}, "gap_eV": {"r²SCAN+rVV10": 5.0, "HSE06-D3(BJ)": 5.66}, "band_edges_from_the_vacuum_eV": {"r²SCAN+rVV10": {"highest_filled": -6.95, "lowest_empty": -1.95}, "HSE06-D3(BJ)": {"highest_filled": -7.54, "lowest_empty": -1.89}}, "dipole_e_Å": -0.51}, {"state": "the arriving gas", "is": "a molecule of HBr", "lengths_Å": {"Br143–H144": 1.42}, "stiff_vibrations_per_cm": [2650], "bonded_neighbours_Å": {"Br143": "H144 1.42", "H144": "Br143 1.42"}, "bader_charges_e": {"Br143": -0.13, "H144": 0.13}, "homo_lumo_gap_eV": {"r²SCAN+rVV10": 6.77, "HSE06-D3(BJ)": 7.31}}, {"state": "the adsorbed complex", "is": "a minimum off the path, the lowest that was found with the gas whole, which may lie at another site", "energy_eV": -1.0, "lengths_Å": {"Br143–H144": 1.53, "Br143–Al137": 2.52, "H144–Br141": 2.08}, "stiff_vibrations_per_cm": [1599, 3618], "bonded_neighbours_Å": {"Al137": "O116 1.71, O124 1.72, O128 1.72, Br143 2.52", "Br141": "Al134 2.37", "Br143": "H144 1.53, Al137 2.52", "H144": "Br143 1.53"}, "bader_charges_e": {"Al137": 2.45, "Br141": -0.7, "Br143": -0.37, "H144": 0.28, "sum over the atoms from the gas": -0.09}, "gap_eV": {"r²SCAN+rVV10": 5.26, "HSE06-D3(BJ)": 6.1}, "dipole_e_Å": -0.25, "other_bonds_since_the_reactants": "Al137–Br143 formed"}, {"state": "the path's start", "is": "a minimum", "energy_eV": -0.97, "lengths_Å": {"Al134–Br143": 4.61, "Br143–H144": 1.53, "O132–H144": 3.69, "Al134–O132": 1.7}, "other_bonds_since_the_reactants": "Al140–Br143 formed"}, {"state": "saddle 1", "is": "a saddle", "energy_eV": 0.03, "lengths_Å": {"Al134–Br143": 3.66, "Br143–H144": 1.66, "O132–H144": 1.5, "Al134–O132": 1.76}, "angles_deg": {"H144–Br143–Al134": 31, "O132–Al134–Br143": 59}, "imaginary_wavenumber_per_cm": 757, "stiff_vibrations_per_cm": [3610], "bonded_neighbours_Å": {"O132": "Al134 1.76, Al106 1.85, Al104 2.18", "Al134": "O113 1.71, O132 1.76, O121 1.86, Br141 2.29", "Br143": "H144 1.66, Al140 2.70", "H144": "Br143 1.66"}, "bader_charges_e": {"O132": -1.55, "Al134": 2.45, "Br143": -0.48, "H144": 0.37, "sum over the atoms from the gas": -0.11}, "gap_eV": {"r²SCAN+rVV10": 4.92, "HSE06-D3(BJ)": 5.63}, "dipole_e_Å": -0.59, "other_bonds_since_the_reactants": "Al140–Br143 formed"}, {"state": "intermediate 1", "is": "a minimum", "energy_eV": -1.78, "lengths_Å": {"Al134–Br143": 5.08, "Br143–H144": 4.84, "O132–H144": 0.97, "Al134–O132": 1.82}, "stiff_vibrations_per_cm": [3636, 3640], "bonded_neighbours_Å": {"O132": "H144 0.97, Al134 1.82, Al106 1.94, Al104 2.10", "Al134": "O113 1.69, O132 1.82, O121 1.84, Br141 2.25", "Br143": "Al140 2.28", "H144": "O132 0.97"}, "bader_charges_e": {"O132": -1.52, "Al134": 2.45, "Br143": -0.82, "H144": 0.66, "sum over the atoms from the gas": -0.16}, "gap_eV": {"r²SCAN+rVV10": 4.2, "HSE06-D3(BJ)": 4.79}, "dipole_e_Å": -0.94, "other_bonds_since_the_reactants": "Al140–Br143 formed"}, {"state": "saddle 2", "is": "a saddle", "energy_eV": -1.16, "lengths_Å": {"Al134–Br143": 4.39, "Br143–H144": 4.95, "O132–H144": 0.98, "Al134–O132": 1.79}, "angles_deg": {"H144–Br143–Al134": 28, "O132–Al134–Br143": 100}, "imaginary_wavenumber_per_cm": 225, "stiff_vibrations_per_cm": [3537, 3748], "bonded_neighbours_Å": {"O132": "H144 0.98, Al134 1.79, Al106 1.93, Al104 2.06", "Al134": "O113 1.67, O132 1.79, O120 2.29, Br141 2.23", "Br143": "Al140 2.28", "H144": "O132 0.98"}, "bader_charges_e": {"O132": -1.54, "Al134": 2.44, "Br143": -0.81, "H144": 0.68, "sum over the atoms from the gas": -0.13}, "gap_eV": {"r²SCAN+rVV10": 4.37, "HSE06-D3(BJ)": 4.96}, "dipole_e_Å": -0.89, "other_bonds_since_the_reactants": "O82–Al138, O89–Al138, O120–Al134 and Al140–Br143 formed, and O121–Al134 parted"}, {"state": "intermediate 2", "is": "a minimum", "energy_eV": -1.48, "lengths_Å": {"Al134–Br143": 3.92, "Br143–H144": 5.02, "O132–H144": 0.97, "Al134–O132": 1.84}, "other_bonds_since_the_reactants": "O120–Al134 and Al140–Br143 formed, and O121–Al134 parted"}, {"state": "the path's end", "is": "no minimum, but the point to which the atoms were dragged", "energy_eV": -1.27, "lengths_Å": {"Al134–Br143": 3.0, "Br143–H144": 4.34, "O132–H144": 0.97, "Al134–O132": 1.88}, "other_bonds_since_the_reactants": "O120–Al134 and Al140–Br143 formed, and Al104–O132 and O121–Al134 parted"}]}, "structures": {"about": "Positions in Å of the reacting groups and the atoms that hold them, with the vacuum along +z. The minima and saddles are r²SCAN+rVV10's. The slab is periodic in its plane, so two bonded atoms may be printed a cell apart.", "the path's start": "Al104 -1.79 2.06 11.48; Al106 0.00 0.00 11.72; O113 2.42 2.01 12.55; O120 1.51 -0.42 12.57; O121 0.60 4.15 12.79; O132 -0.39 1.53 12.56; Al134 0.91 2.39 13.25; Al140 1.78 -2.04 13.08; Br141 1.02 1.99 15.56; Br143 1.70 -1.53 15.54; H144 1.42 -0.04 15.37", "saddle 1": "Al104 -1.81 2.06 11.48; Al106 0.03 -0.02 11.68; O113 2.43 2.01 12.55; O120 1.57 -0.47 12.43; O121 0.62 4.18 12.69; O132 -0.28 1.36 12.88; Al134 0.99 2.48 13.35; Al140 1.73 -2.02 13.10; Br141 1.09 3.02 15.56; Br143 0.54 -0.69 15.12; H144 -0.01 0.40 14.00", "saddle 2": "Al104 -1.85 2.11 11.35; Al106 0.02 -0.09 11.68; O113 2.52 1.99 12.53; O120 1.48 -0.30 12.71; O121 0.65 4.09 12.66; O132 -0.43 1.48 12.71; Al134 1.15 1.83 13.47; Al140 1.79 -2.01 13.29; Br141 0.94 2.24 15.65; Br143 1.84 -1.96 15.57; H144 -1.14 1.33 13.37"}, "notes_on_the_results": {"doubts": ["Another proposed path, which might be lower, came to nothing in DFT. The path has a hump, at which no saddle was found."]}, "run_times": ["search for the lowest product with the learned potential PET-MAD and D3(BJ), 2 runs (142 to 144 atoms): 448 to 541 s each on 16 vCPUs (AMD EPYC, Intel Xeon).", "r²SCAN+rVV10 relaxation in VASP, with the learned potential PET-MAD choosing the steps, 4 runs (140 to 142 atoms): 272 to 1,020 s each on 16 vCPUs (AMD EPYC).", "r²SCAN+rVV10 single point in VASP, after a rough start in RPBE, 14 runs (140 to 144 atoms): 284 to 761 s each on 32 vCPUs (AMD EPYC, Intel Xeon).", "r²SCAN+rVV10 relaxation of a molecule in VASP, with the learned potential PET-MAD choosing the steps (2 atoms): 61 s on 8 vCPUs (AMD EPYC).", "r²SCAN+rVV10 single point of a molecule in VASP, after a rough start in RPBE (2 atoms): 95 s on 8 vCPUs (AMD EPYC).", "relaxations with the learned potential PET-MAD and D3(BJ) (142 atoms): 271 s on 8 vCPUs (AMD EPYC).", "search for the step's paths with the learned potential PET-MAD and D3(BJ) (144 atoms): 16,696 s on 16 vCPUs (AMD EPYC).", "starts for a second search with the learned potential PET-MAD and D3(BJ) (144 atoms): 457 s on 8 vCPUs (AMD EPYC).", "searches for saddles and their ends with a learned potential, and not DFT (144 atoms): 66 s on one shared H100.", "single points on a second search's paths with the learned potential PET-MAD and D3(BJ) (144 atoms): 109 s on 4 vCPUs (AMD EPYC).", "r²SCAN+rVV10 relaxation in VASP, with the learned potential PET-MAD choosing the steps, 4 runs (142 to 144 atoms): 386 to 864 s each on 32 vCPUs (AMD EPYC, Intel Xeon).", "r²SCAN+rVV10 search for saddles and their ends in VASP, with the learned potential PET-MAD choosing the steps (144 atoms): 51,096 s on 32 vCPUs (AMD EPYC).", "rev-vdW-DF2 single point of a molecule in VASP, after a rough start in RPBE (2 atoms): 32 s on 8 vCPUs (AMD EPYC).", "RPBE single point of a molecule in VASP, after a rough start in RPBE (2 atoms): 15 s on 8 vCPUs (AMD EPYC).", "HSE06-D3(BJ) single point of a molecule in VASP, after a rough start in RPBE (2 atoms): 23 s on 8 vCPUs (AMD EPYC).", "rev-vdW-DF2 single point in VASP, after a rough start in RPBE, 5 runs (142 to 144 atoms): 226 to 319 s each on 16 vCPUs (AMD EPYC, Intel Xeon).", "RPBE single point in VASP, after a rough start in RPBE, 5 runs (142 to 144 atoms): 205 to 323 s each on 16 vCPUs (AMD EPYC, Intel Xeon).", "HSE06-D3(BJ) single point in VASP, after a rough start in RPBE, 5 runs (142 to 144 atoms): 442 to 610 s each on 32 vCPUs (AMD EPYC, Intel Xeon).", "r²SCAN+rVV10 force constants by finite differences in VASP, 5 runs (142 to 144 atoms): 3,774 to 9,047 s each on 32 vCPUs (AMD EPYC, Intel Xeon).", "r²SCAN+rVV10 force constants by finite differences in VASP (2 atoms): 238 s on 8 vCPUs (AMD EPYC)."]}